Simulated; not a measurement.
{"formula": "Mg14ZnNiO16", "space_group": "P4/mmm", "property": "band gap and magnetic moments under pressure", "method": {"name": "r²SCAN+U (U = 2.4 eV on Ni), from cells of slightly less and more volume with the shape and atoms relaxed, at 0 K", "program": "dft", "known_error": "In our tests of r²SCAN on nine mostly stiff crystals without moments, the gap's dE/d ln V was on average 1.0 eV from the measured one and its dE/dP 7 meV per GPa, though a soft crystal's error per GPa can be many times that, and those tests say nothing of a magnet's slopes."}, "notes": ["The remaining notes are on the crystal's structure and ground state.", "In our tests on oxides of divalent Mn or Ni, the gap in r²SCAN with a U was mostly too narrow, by up to 1.8 eV.", "r²SCAN+U can choose the wrong magnetic order, or give one to a crystal that really has none."], "structure": {"cell": {"a": 8.413, "c": 4.208}, "sites": [["Mg", "2e", 0, 0.5, 0.5], ["Mg", "4k", 0.2505, 0.2505, 0.5], ["Mg", "4l", 0.2501, 0, 0], ["Mg", "4n", 0.251, 0.5, 0], ["Zn", "1b", 0, 0, 0.5], ["Ni", "1d", 0.5, 0.5, 0.5], ["O", "1a", 0, 0, 0], ["O", "1c", 0.5, 0.5, 0], ["O", "2f", 0, 0.5, 0], ["O", "4j", 0.25, 0.25, 0], ["O", "4m", 0.2532, 0, 0.5], ["O", "4o", 0.2492, 0.5, 0.5]], "relaxed_in": "r²SCAN+U (U = 2.4 eV on Ni)", "starting_structure": "a calculated one from the Materials Project"}, "values": {"gap_slope_with_pressure_meV_per_GPa": 8.4, "gap_slope_with_log_volume_eV": -1.44, "least_direct_gap_slope_with_log_volume_eV": null, "log_moment_slope_with_log_volume": 0.02, "hydrostatic_bulk_modulus_GPa": 171}, "ground_state": {"method": "r²SCAN+U", "program": "dft", "energy_above_hull_meV_per_atom": 7, "band_gap_eV": 4.16, "magnetic_order": "antiferromagnetic"}, "notes_on_the_results": {"notes": ["With 2% less and more volume (steps of 0.02 in ln V), and the shape and atoms relaxed, in the same magnetic order, the pressure changes by +3.55 and −3.27 GPa, which is a bulk modulus of 171 GPa. Each 1% of volume changes a by 0.33% and c by 0.33%.", "The r²SCAN+U gap changes by +28 meV when squeezed and by −30 meV when stretched, so dE/d ln V is −1.44 eV and dE/dP is 8.4 meV per GPa.", "The least direct gap is given no slope, since the cell folds the bands of a smaller one.", "The integral of the spin density's size, which is 0.06 μB per atom, changes by −0.04% when squeezed and by +0.03% when stretched, so d ln m/d ln V is 0.02."]}, "run_times": {"this_property": ["r²SCAN+U relaxation in a fixed cell, 6 runs (64 atoms, 90 k-points, spin-polarised): from 48 s (1 step) to 2.2 min (4 steps) on 16 vCPUs, summing to 7.8 min.", "r²SCAN+U single point with band energies, 3 runs (64 atoms, 90 k-points, bands at 26 k-points, spin-polarised): 35 to 52 s each on 16 vCPUs (AMD EPYC), summing to 2.1 min.", "Together these used 2.6 vCPU-hours."]}}